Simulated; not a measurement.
{"formula": "BaPd4Bi2", "space_group": "I4/mcm", "property": "Bader charges", "method": {"name": "r²SCAN, with Bader's analysis of the density", "program": "our DFT code", "known_error": "In our tests on over 100 crystals, our DFT code's and VASP's mean charges of an element differed by 0.01 e in the median, and by about 0.3 e at most, in perchlorates, where our DFT code's match a calculation with all the electrons."}, "notes": ["A Bader charge is not an oxidation state: in a salt it's usually smaller, and in an alloy it also counts how the atoms share the space.", "Our own script averages the atoms' charges, and gives any maximum of the density on a bond between two like atoms of a non-metal or metalloid to those atoms.", "Electrons between the atoms, as in an electride, count as an atom's unless the density has a maximum there.", "The values leave out spin–orbit coupling."], "structure": {"cell": {"a": 8.557, "c": 8.573}, "sites": [["Ba", "4a", 0, 0, 0.25], ["Pd", "16l", 0.1442, 0.6442, 0.1652], ["Bi", "8h", 0.3473, 0.8473, 0]], "relaxed_in": "r²SCAN", "starting_structure": "a calculated one from the Alexandria database"}, "values": {"mean_charges_e": {"Ba": 1.28, "Pd": -0.42, "Bi": 0.19}, "mean_basin_volumes_Å3": {"Ba": 27.0, "Pd": 19.7, "Bi": 25.6}}, "ground_state": {"method": "r²SCAN", "program": "our DFT code", "energy_above_hull_meV_per_atom": 13, "magnetic_order": "none"}, "run_times": {"this_property": ["Our DFT code, r²SCAN single point with Bader charges (14 atoms, 256 k-points): 40 s on 4 vCPUs (AMD EPYC)."]}}